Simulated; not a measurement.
{"formula": "Ba5Cu", "space_group": "Cm", "property": "electric field gradients and quadrupole couplings", "method": {"name": "r²SCAN", "program": "dft", "known_error": "In our tests on 74 crystals, none a known magnet or with a U, 83 quadrupole couplings lay typically 10% from the measured ones, but small ones can be far off, and in four salts with nearly degenerate d orbitals Fe's Mössbauer splittings were mostly 1.6 to 3 times too large."}, "notes": ["The gradients are for atoms at rest. Vzz is the tensor's principal value of largest size. A coupling is the size of eQVzz/h, for the isotope's tabulated quadrupole moment Q (Stone, IAEA, INDC(NDS)-0833, 2021). A site's number counts its element's sites in the structure's order.", "The gradients are those of the magnetic state, whose order, uneven filling of the orbitals or slight distortion can give a site a gradient or an asymmetry that the structure's symmetry forbids. Where it makes a site's atoms differ, the largest is given. An NQR line leaves out the hyperfine field of that order, which would split it.", "The remaining notes are on the crystal's structure and ground state.", "r²SCAN can give a metal moments that are too large, or that the real one lacks, and can choose the wrong order."], "caution": "Some of these results are doubtful; see the notes after them.", "values": {"sites": {"Ba1": {"Vzz_1e21_V_per_m2": 4.62, "asymmetry": 0.91, "isotope": "137Ba", "quadrupole_coupling_size_MHz": 26.4, "highest_NQR_line_MHz": 14.9}, "Ba2": {"Vzz_1e21_V_per_m2": -4.79, "asymmetry": 0.71, "isotope": "137Ba", "quadrupole_coupling_size_MHz": 27.3, "highest_NQR_line_MHz": 14.8}, "Ba3": {"Vzz_1e21_V_per_m2": -4.05, "asymmetry": 0.6, "isotope": "137Ba", "quadrupole_coupling_size_MHz": 23.1, "highest_NQR_line_MHz": 12.2}, "Ba4": {"Vzz_1e21_V_per_m2": 2.89, "asymmetry": 0.88, "isotope": "137Ba", "quadrupole_coupling_size_MHz": 16.5, "highest_NQR_line_MHz": 9.26}, "Ba5": {"Vzz_1e21_V_per_m2": 6.56, "asymmetry": 0.55, "isotope": "137Ba", "quadrupole_coupling_size_MHz": 37.4, "highest_NQR_line_MHz": 19.6}, "Cu": {"Vzz_1e21_V_per_m2": 3.18, "asymmetry": 0.23, "Vzz_axis": "along b", "isotope": "63Cu", "quadrupole_coupling_size_MHz": 16.9, "highest_NQR_line_MHz": 8.53}}}, "structure": {"cell": {"a": 14.946, "b": 4.235, "c": 11.196, "beta": 107.16}, "sites": [["Ba", "2a", 0, 0, 0], ["Ba", "2a", 0.0947, 0, 0.4099], ["Ba", "2a", 0.3, 0, 0.2067], ["Ba", "2a", 0.3924, 0, 0.6054], ["Ba", "2a", 0.6994, 0, 0.798], ["Cu", "2a", 0.7612, 0, 0.4105]], "relaxed_in": "r²SCAN", "starting_structure": "a calculated one from the Alexandria database"}, "ground_state": {"method": "r²SCAN", "program": "dft", "energy_above_hull_meV_per_atom": 53, "magnetic_order": "ferromagnetic", "kind_of_order_is_decided_in_this_method": false}, "notes_on_the_results": {"notes": ["At Ba1, Ba2, Ba3, Ba4 and Ba5, a coarser mesh of k-points may change the gradient by up to a quarter, or by 0.04 × 10²¹ V/m² where it is small.", "Where the asymmetry is near 1, Vzz's sign and axis say little.", "The remaining notes are on the crystal's structure and ground state.", "The crystal's relaxation moved far from the starting structure.", "The magnetic order is undecided, since no order with opposed spins was tried."]}, "run_times": {"this_property": ["r²SCAN single point with electric field gradients, with its SCF unconverged, 2 runs (6 atoms, 1,440 k-points, spin-polarised): 14 to 23 min each on 16 vCPUs (AMD EPYC).", "r²SCAN single point with electric field gradients (6 atoms, 1,440 k-points, spin-polarised): 14 min on 32 vCPUs (AMD EPYC).", "r²SCAN single point with electric field gradients (6 atoms, 675 k-points, spin-polarised): 20 min on 16 vCPUs (AMD EPYC).", "r²SCAN single point (6 atoms, 288 k-points, spin-polarised): 10 min on 16 vCPUs (AMD EPYC).", "Together these used 26 vCPU-hours."]}}